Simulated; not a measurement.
{"formula": "NiMnO2F2", "space_group": "P2/c", "property": "Bader charges", "method": {"name": "r²SCAN+U (U = 2.4 eV on Ni and 1.7 eV on Mn), with Bader's analysis of the density", "program": "our DFT code", "known_error": "In our tests on over 100 crystals, our DFT code's and VASP's mean charges of an element differed by 0.01 e in the median, and by about 0.3 e at most, in perchlorates, where our DFT code's match a calculation with all the electrons."}, "notes": ["A Bader charge is not an oxidation state: in a salt it's usually smaller, and in an alloy it also counts how the atoms share the space.", "Our own script averages the atoms' charges, and gives any maximum of the density on a bond between two like atoms of a non-metal or metalloid to those atoms.", "The remaining notes are on the crystal's structure and ground state.", "In our tests on oxides, the gap in r²SCAN with a U missed measured ones by 0.5 eV on average, and was about as often too wide as too narrow.", "r²SCAN+U can choose the wrong magnetic order, or give one to a crystal that really has none."], "structure": {"cell": {"a": 4.48, "b": 5.483, "c": 4.939, "beta": 89.86}, "sites": [["Ni", "2e", 0, 0.1668, 0.25], ["Mn", "2f", 0.5, 0.6163, 0.25], ["O", "4g", 0.2779, 0.3928, 0.4291], ["F", "4g", 0.2432, 0.1228, 0.9018]], "relaxed_in": "r²SCAN+U (U = 2.4 eV on Ni and 1.7 eV on Mn)", "starting_structure": "a calculated one, made by putting other elements into a structure from the Materials Project or the Crystallography Open Database and relaxing it with the learned potential PET-OMat"}, "values": {"mean_charges_e": {"Ni": 1.48, "Mn": 2.05, "O": -1.03, "F": -0.74}, "mean_basin_volumes_Å3": {"Ni": 8.6, "Mn": 6.7, "O": 11.4, "F": 11.3}}, "ground_state": {"method": "r²SCAN+U", "program": "our DFT code", "energy_above_hull_meV_per_atom": 42, "magnetic_order": "antiferromagnetic"}, "run_times": {"this_property": ["Our DFT code, r²SCAN+U single point with Bader charges (24 atoms, 168 k-points, spin-polarised): 29 s on 16 vCPUs (AMD EPYC)."]}}